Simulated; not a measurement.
{"formula": "Ti3Rh2Zn3", "space_group": "P-62m", "property": "optical response and colour of a metal", "method": {"name": "r²SCAN", "program": "dft", "known_error": "In our tests on 21 metals, its reflectance near 633 nm missed the measured one by 4 percentage points in the median, but by 19 to 28 in copper, TiN and AuAl₂, and in an earlier test by 38 in VN."}, "notes": ["The spectrum is that of independent particles, without local fields or spin–orbit coupling. The free electrons' damping isn't calculated, but taken as 0.1 eV. The transitions between bands are smeared by 0.1 eV, and their lifetimes, which would smooth peaks and dips, are left out.", "A reflectance is a flat surface's at normal incidence, and the colour is that of its mirror reflection in daylight. They and ε are means over polarisations. The film is free-standing and has that mean ε, and the sunlight is AM1.5G. The sphere is far smaller than the wavelength, and a value for a range is a mean over photon energy. The dip is the lowest clear local minimum from 390 to 750 nm, and its place is only rough.", "The lowest plasmon is taken as the first energy at which ε₁ rises through zero with an ε₂ under 2, or under 5 if that zero is sharp. The strongest peak of energy loss can lie far higher. Over 8 eV ε₁ often grazes zero, so the plasmon can be many eV wide, and another zero could have counted. Its energy hasn't been tested against measurement."], "values": {"unscreened_plasma_energy_of_free_electrons_eV": 3.15, "least_unscreened_plasma_energy_over_polarisations_eV": 2.82, "polarisation_of_plasmon_and_onset": "along c", "lowest_plasmon_eV": 13.82, "interband_onset_eV": null, "reflectance_percent": {"450 nm": 51, "550 nm": 55, "633 nm": 61, "650 nm": 60}, "permittivity_at_633_nm": {"ε1": -3.2, "ε2": 28}, "dip_in_reflectance": {"wavelength_nm": 740, "reflectance_percent": 56}, "interband_ε2": {"0.5 eV": 90, "0.75 eV": 69, "1 eV": 46, "1.25 eV": 34, "1.5 eV": 26, "2 eV": 27, "3 eV": 17, "5 eV": 11}, "plasmonic_quality_−ε1/ε2_at_633_nm": 0.11, "colour_CIELAB": {"L*": 80, "a*": 4, "b*": 5, "C*": 6}, "sunlight_absorbed_by_an_opaque_piece_percent": 40, "daylight_through_a_10_nm_film_percent": 22, "width_of_hyperbolic_range_eV": 0.0, "absorption_of_a_small_sphere_in_water_um2_per_um3": {"400 to 700 nm": 14, "700 to 1350 nm": 4.6}, "mean_interband_ε2_from_800_to_2500_nm": 50}, "structure": {"cell": {"a": 6.911, "c": 2.98}, "sites": [["Ti", "3f", 0.4165, 0, 0], ["Rh", "2d", "1/3", "2/3", 0.5], ["Zn", "3g", 0.7766, 0, 0.5]], "relaxed_in": "r²SCAN", "starting_structure": "a calculated one from the Alexandria database"}, "ground_state": {"method": "r²SCAN", "program": "dft", "energy_above_hull_meV_per_atom": 80, "magnetic_order": "none"}, "notes_on_the_results": {"notes": ["The free electrons' plasma energy is 3.15 eV (2.8 across c and 3.7 along c). The plasmon is given for light polarised along c, where the crystal conducts best. That polarisation's ε₁ first rises through zero at 2.32 eV, but with an ε₂ of 17 that is too damped to count as a plasmon. The lowest zero that is sharp, or has little loss, is the plasmon at 13.82 eV.", "For light polarised along c, the ε₂ of the transitions between bands is already over 1 at 0.3 eV, the lowest energy that is looked at, so no onset is given. A clear window, in which it stays under 1 just above the plasmon, is looked for only where the plasmon lies under 5 eV.", "The absorption of a small sphere of it in water has no strong, clear peak between 0.5 and 5 eV, but rises to 46 μm² per μm³ by 5 eV. The sphere's plasmon needs ε₁ near −3.5 and a small ε₂.", "From 2.33 eV to 3.04 eV, ε₁ is negative for one polarisation and positive for another, and that is the widest of several such stretches. But to count as hyperbolic it has to be larger in size than ε₂ in both, and no such range is 0.05 eV wide. Within that stretch it comes nearest at 2.60 eV, where ε is −1.7 + 17i across c and 2.2 + 18i along c."]}, "run_times": {"this_property": ["r²SCAN single point with independent-particle optics (8 atoms, 735 k-points, 117 bands, k·p interpolation between the k-points): 84 s on 4 vCPUs (AMD EPYC)."]}}